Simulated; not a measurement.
{"subject": "Diffusion of one Mn adatom on Ag(111) under 3% of biaxial tension", "series": ["Adatoms on Ag(111) under 3% of biaxial tension, in which the adatom changes", "Mn adatoms on Ag(111), under strain, in which the biaxial strain changes"], "substrate": "The cell has Ag₆₄ and one adatom, in 11.88 × 11.88 Å at 60°, and is 22.6 Å high. It was cut from the fcc crystal (a = 4.077 Å in r²SCAN+rVV10), with close-packed rows along x, and its lowest 32 atoms are held. The clean slab was relaxed in each semilocal method, also from one random shake, which found nothing lower by over 0.02 eV. No other reconstruction was tried, whatever the real face does.", "method": {"r²SCAN+rVV10": "Plane-wave PAW in the DFT code, with a cutoff of 510 eV (the middle of a smooth one), 3 × 3 k-points centred on Γ, Gaussian smearing of 0.15 eV extrapolated to zero, and a dipole correction. Spin is collinear, with a free moment. Each site and saddle is converged to 0.03 eV/Å on DFT's own forces, and each saddle's DFT curvature along its path is negative or nearly zero, unless a doubt says otherwise. Forces had an SCF tolerance of 1e-6 eV an atom, which is looser than the default. Each energy had the default, and the program's search for lower electronic states.", "PBEsol": "Converged in the same way at its own lattice constant (-0.6%), with a cutoff of 420 eV. Its points began at r²SCAN+rVV10's, and it had no search of its own for other sites or paths.", "RPBE": "Converged in the same way at its own lattice constant (+3.3%), with a cutoff of 420 eV. Its points began at r²SCAN+rVV10's, and it had no search of its own for other sites or paths.", "search": "The learned potential PET-OMat-S v1.0.0, corrected to this case's 13 r²SCAN+rVV10 points, proposed the structures. From 6 unlike places it found 2 sites and traced 1 path between sites, and 4 exchanges with one surface atom, of which DFT followed the lowest if it came within about 0.6 eV of the hops. Every energy here is DFT's, but which sites a saddle joins, and the stability of each point in other directions, rest on that corrected potential. An exchange that DFT didn't follow can still end far below the adatom's lowest site.", "left_out": "The energies have no zero-point or thermal part, and no spin–orbit coupling. The cell is neutral, and the surface has no defects but those named."}, "known_errors": ["No measurement on a strained, capped, alloyed or partly covered metal was compared. Against 87 measured barriers on flat faces, mostly of metals, r²SCAN+rVV10's median error is 26% (0.08 eV), more often too high than too low, which misses our mark of 20%. Between cases that share an adatom or a substrate and differ by over 0.1 eV, it has the right order in 169 of 186 pairs, with a mean error of 47% of the mean difference. The measurements have errors too, and those of different laboratories sometimes differ severalfold. On the 67 that all three have, the median errors are 25% in r²SCAN+rVV10, 26% in PBEsol and 19% in RPBE.", "Against 26 measured adsorption energies of metal atoms, nearly all on metals, r²SCAN+rVV10's median error is 26% (0.53 eV; always guessing the measured median gives 15%), and it binds too strongly in 21. That misses our mark of 10%.", "A harder search from other starts, begun on another potential, was made for 24 random cases of this sort. It changed none of 31 barriers by over 0.03 eV, and 2 more had a value in only one of the searches. Rearranged structures are only met by chance, and it met one over 0.1 eV below the usual search's lowest in 1 of those cases. In one its lowest site was 1.6 eV (20%) higher.", "In 15 random cases on flat metals, two more layers with a finer k-mesh and more vacuum changed barriers by a mean of 0.01 eV (2% of their mean size) and at most 0.03 eV, and adsorption energies by a mean of 0.04 eV (1% or less of their mean size) and at most 0.14 eV. In 1 case the larger cell gave no barrier. In one more the two cells' lowest sites were unlike structures, 2.8 eV apart.", "In 11 random cases on flat metals, a wider cell changed barriers by a mean of 0.01 eV (3% of their mean size) and at most 0.07 eV, and adsorption energies by a mean of 0.04 eV (1% of their mean size) and at most 0.11 eV. In one more the two cells' lowest sites were unlike structures, 1.1 eV apart."], "meanings": "An adsorption energy is from the clean slab and the free atom, and is negative where the atom binds. A barrier for hopping is the highest saddle on the lowest route that was found from the adatom's lowest site to a copy of it, less that site's energy. A structure counts as rearranged, and not as a site, if an atom of the slab has left its place, or if the adatom lies over 2 Å below where it would touch the slab from above (by covalent radii).", "energies_eV": {"barrier for hopping, in the easiest direction": {"r²SCAN+rVV10": 0.044, "PBEsol": 0.052, "RPBE": 0.036}, "adsorption energy": {"r²SCAN+rVV10": -2.041, "PBEsol": -2.293, "RPBE": -1.467}}, "agreement_between_methods": ["The barrier for hopping spans 0.016 eV among these 3 methods, or 36% of their mean size.", "The adsorption energy spans 0.826 eV among these 3 methods, or 43% of their mean size.", "They agree on the sign of each energy that more than one of them gives."], "rates_per_second": {"about": "At 25, 100, 250 and 400 °C, for crossing one copy of that saddle from the site that its barrier counts from, by transition-state theory with no tunnelling or recrossing. Every method takes r²SCAN+rVV10's prefactors, which treat the adatom alone, on a held slab, as a quantum harmonic oscillator. The prefactors haven't been checked against measurements, and an error of 0.1 eV in a barrier changes a rate 49-fold at 25 °C and 5.6-fold at 400 °C.", "hopping, in the easiest direction": {"prefactor": "1.7e12, 1.7e12, 1.7e12, 1.7e12 (from vibrations of 2.4, 2.4 and 4.6 THz at the site, and 3.5 and 4.6 THz across the saddle)", "note": "The barrier is under 3 kT from 25 °C in r²SCAN+rVV10, PBEsol and RPBE. The motion is then no longer by separate hops, and the rate is only a scale.", "r²SCAN+rVV10": "3.0e11, 4.2e11, 6.3e11, 7.8e11", "PBEsol": "2.2e11, 3.3e11, 5.3e11, 6.8e11", "RPBE": "4.1e11, 5.4e11, 7.5e11, 9.0e11", "fastest_over_slowest": "1.9, 1.6, 1.4, 1.3"}}, "routes_in_r²SCAN+rVV10": {"barrier for hopping, in the easiest direction": "Routes of this height span the whole plane. On the corrected potential one of them has 2 moves, of 1.7 and 1.7 Å, and advances by (-3.0, 0.0) Å."}, "sites_and_saddles_in_r²SCAN+rVV10": {"lowest site": {"place": "an fcc hollow (above no atom of the second layer)", "nearest_neighbours_A": "3 Ag at 2.66", "height_over_the_clean_slab's_outermost_atom_A": 1.98, "most_displaced_atom_of_the_slab": "Ag, by 0.06 Å", "adatom's_Bader_charge_e": 0.55, "adatom's_Hirshfeld_moment_muB": 4.98, "cell's_moment_muB": 4.79, "change_in_the_work_function_eV": -0.42, "atoms_around_the_adatom_A": "Mn 0.00 0.00 0.00; Ag 0.00 1.77 -1.98; Ag -1.54 -0.89 -1.98; Ag 1.54 -0.89 -1.98; Ag 2.95 1.70 -1.96; Ag -2.95 1.70 -1.96; Ag 0.00 -3.41 -1.96"}, "saddle of the hop": {"energy_over_the_lowest_site_eV": 0.044, "place": "a bridge", "nearest_neighbours_A": "2 Ag at 2.59, 2 Ag at 3.09", "height_over_the_clean_slab's_outermost_atom_A": 1.95, "most_displaced_atom_of_the_slab": "Ag, by 0.17 Å", "adatom's_Bader_charge_e": 0.55, "adatom's_Hirshfeld_moment_muB": 4.97, "cell's_moment_muB": 4.79, "change_in_the_work_function_eV": -0.41, "adatom's_rough_share_of_the_motion_along_the_path": 0.98, "atoms_around_the_adatom_A": "Mn 0.00 0.00 0.00; Ag 0.82 -1.43 -2.00; Ag -0.83 1.42 -2.00; Ag 2.13 1.23 -1.87; Ag -2.13 -1.23 -1.88; Ag 0.72 0.42 -4.23"}, "other site 1": {"energy_over_the_lowest_site_eV": 0.003, "place": "an hcp hollow (above an atom of the second layer)", "nearest_neighbours_A": "3 Ag at 2.66", "height_over_the_clean_slab's_outermost_atom_A": 1.97, "most_displaced_atom_of_the_slab": "Ag, by 0.07 Å", "adatom's_Bader_charge_e": 0.55, "adatom's_Hirshfeld_moment_muB": 4.97, "cell's_moment_muB": 4.81, "change_in_the_work_function_eV": -0.42, "atoms_around_the_adatom_A": "Mn 0.00 0.00 0.00; Ag -1.55 0.90 -1.97; Ag 0.00 -1.79 -1.97; Ag 1.55 0.89 -1.97; Ag -2.95 -1.70 -1.95; Ag 0.00 3.41 -1.95; Ag 2.95 -1.70 -1.95"}}, "clean_surface": {"work_function_eV": {"r²SCAN+rVV10": 4.41, "PBEsol": 4.49, "RPBE": 4.13}, "top_layer's_d_band_centre_from_the_Fermi_level_eV": {"r²SCAN+rVV10": {"Ag": -4.35}}}, "free_atom": {"moment_muB": {"r²SCAN+rVV10": 5.0, "PBEsol": 5.0, "RPBE": 5.0}}, "run_times": ["r²SCAN+rVV10 relaxation of a bulk metal in the DFT code (1 atoms): 8 s on 8 vCPUs (AMD EPYC).", "r²SCAN+rVV10 relaxation of a clean slab (64 atoms): 330 s on 16 vCPUs (AMD EPYC).", "search for sites and paths on the learned potential PET-OMat-S v1.0.0 (65 atoms): 131 s on 8 vCPUs (AMD EPYC).", "r²SCAN+rVV10 single points that steer the search in the DFT code, 5 runs (65 atoms): 14 to 23 s each on one H100.", "search for sites and paths on the learned potential PET-OMat-S v1.0.0, corrected to the DFT points so far, 3 runs (65 atoms): 52 to 109 s each on 8 vCPUs (AMD EPYC, Intel Xeon).", "r²SCAN+rVV10 points that settle a minimum, and its search for lower states, in the DFT code, 2 runs (65 atoms): 33 to 37 s each on one H100.", "r²SCAN+rVV10 points that settle a saddle, and its search for lower states, in the DFT code (65 atoms): 42 s on one H100.", "r²SCAN+rVV10 single point of a clean slab, with the search for lower states, in the DFT code (64 atoms): 635 s on 16 vCPUs (Intel Xeon 6975P-C).", "r²SCAN+rVV10 states of a free atom in the DFT code (1 atoms): 39 s on 8 vCPUs (AMD EPYC).", "r²SCAN+rVV10 single points for the adatom's vibrations in the DFT code, 2 runs (65 atoms): 36 to 40 s each on one H100.", "PBEsol relaxation of a bulk metal in the DFT code (1 atoms): 8 s on 8 vCPUs (AMD EPYC).", "PBEsol relaxation of a clean slab, 2 runs (64 atoms): 21 to 232 s each on 16 vCPUs (AMD EPYC).", "PBEsol single point of a clean slab, with the search for lower states, in the DFT code (64 atoms): 393 s on 16 vCPUs (Intel Xeon).", "PBEsol states of a free atom in the DFT code (1 atoms): 10 s on 8 vCPUs (AMD EPYC).", "PBEsol points that settle a minimum, and its search for lower states, in the DFT code, 2 runs (65 atoms): 26 to 30 s each on one H100.", "PBEsol points that settle a saddle, and its search for lower states, in the DFT code (65 atoms): 31 s on one H100.", "RPBE relaxation of a bulk metal in the DFT code (1 atoms): 8 s on 8 vCPUs (AMD EPYC).", "RPBE relaxation of a clean slab, 2 runs (64 atoms): 19 to 637 s each on 16 vCPUs (AMD EPYC, Intel Xeon).", "RPBE single point of a clean slab, with the search for lower states, in the DFT code (64 atoms): 309 s on 16 vCPUs (Intel Xeon).", "RPBE states of a free atom in the DFT code (1 atoms): 13 s on 8 vCPUs (AMD EPYC).", "RPBE points that settle a minimum, and its search for lower states, in the DFT code, 2 runs (65 atoms): 24 to 30 s each on one H100.", "RPBE points that settle a saddle, and its search for lower states, in the DFT code (65 atoms): 29 s on one H100."]}